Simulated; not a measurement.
{"formula": "Li2AgBr3", "space_group": "Imm2", "property": "effective masses", "method": {"name": "r²SCAN+rVV10 without spin–orbit coupling or phonons, as the bare bands' conductivity masses, averaged over each edge's carriers at 300 K", "program": "The DFT code and BoltzTraP2 26.3.1", "known_error": "In our tests against HSE06 with spin–orbit coupling, r²SCAN's mean masses were 8% off for the electrons of 12 semiconductors and 13% off for the holes of nine, which were mostly too light."}, "notes": ["A carrier's mass is the harmonic mean over directions.", "The distance to the next band is the least at one k-point, among the states within 0.1 eV of the edge.", "Values are capped at 50 mₑ. A heavier mass is only rough, and the interpolation's noise can make it far too light.", "Coordinates of k are in the reciprocal axes of the conventional cell.", "The remaining notes are on the crystal's structure and ground state.", "r²SCAN+rVV10 puts Cu's and Ag's filled d levels too high, so such a compound's gap is typically 1 to 2 eV too narrow, and can close."], "values": {"electron_mass_mₑ": 0.4, "electron_masses_by_direction_mₑ": {"along a": 0.4, "along b": 0.4, "along c": 0.41}, "electron_density_of_states_mass_mₑ": 0.39, "effective_density_of_conduction_states_at_300_K_per_cm3": 6.2e+18, "conduction_bottom_at": "Γ", "distance_to_the_next_conduction_band_eV": 2.81, "hole_mass_mₑ": 2.3, "hole_masses_by_direction_mₑ": {"along a": 0.84, "along c": 9.4, "along b": "over 50"}, "hole_density_of_states_mass_mₑ": 6.0, "effective_density_of_valence_states_at_300_K_per_cm3": 3.7e+20, "valence_top_at": "zone-boundary point k = (0, 1, 0)", "distance_to_the_next_valence_band_eV": 0.15}, "structure": {"cell": {"a": 4.166, "b": 12.564, "c": 5.942}, "sites": [["Li", "4d", 0, 0.3314, 0], ["Ag", "2a", 0, 0, 0.0125], ["Br", "2b", 0, 0.5, 0.2227], ["Br", "4d", 0, 0.1765, 0.2655]], "relaxed_in": "r²SCAN+rVV10", "starting_structure": "a calculated one from the Alexandria database"}, "ground_state": {"method": "r²SCAN+rVV10", "program": "dft", "energy_above_hull_meV_per_atom": 35, "magnetic_order": "none"}, "notes_on_the_results": {"notes": ["The valence band comes within 0.02 eV of its top at Γ too.", "Holes, whose edge lies at the zone-boundary point k = (0, 1, 0): 0.84 mₑ along a, 9.43 along c and 180 along b, with a harmonic mean of 2.30. Their band comes within 0.02 eV of that edge at Γ, where the gap counts as direct. Their density-of-states mass, with all bands and valleys, is 6.02 mₑ. At the edge's own wavevector, the next band lies 0.54 eV lower. Among the states within 0.1 eV of the edge, that vertical distance falls to about 0.15 eV."]}, "run_times": {"this_property": ["r²SCAN+rVV10 single point with band energies, 3 runs (6 atoms, 64 k-points): from 6 s (bands at 35 k-points) to 19 s (bands at 160 k-points) on 4 vCPUs (AMD EPYC), summing to 35 s.", "r²SCAN+rVV10 single point with band energies, 3 runs (6 atoms, 64 k-points): from 5 s (bands at 250 k-points) to 9 s (bands at 320 k-points) on 16 vCPUs (AMD EPYC), summing to 19 s.", "BoltzTraP2, band interpolation and Boltzmann transport (6 atoms, 4 bands, 482 irreducible k-points): 21 s on 4 vCPUs (AMD EPYC).", "Together these used 8.8 vCPU-minutes."]}}